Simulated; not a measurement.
{"series": "dissociative adsorption, as the reaction changes (crystal: InAs; face: (110); cover of the other sites: none; at two bonded surface atoms (bare In and bare As))", "what_changes": "the reaction", "about": "These values are gathered from the members' own records, and the series may have further members that aren't given here. A pair of members is compared in the methods that have both. The methods disagree on it if two put it in opposite orders, each by more than any stated margin, and it's otherwise too close to tell if one is within that margin. Signs are counted likewise. A percentage is null where the mean size is within the margin. Agreement between methods doesn't show that they're right.", "quantities": [{"quantity": "the barrier from the lowest earlier minimum on the surface to the saddle, in eV"}, {"quantity": "the largest rise on the whole way from the reactants to the products, any desorption included, in eV"}, {"quantity": "the saddle's energy from the gas, in eV", "methods_and_checks": ["Plane-wave PAW DFT on slabs in the DFT code, with no zero-point terms. A learned potential proposed the structures, r²SCAN+rVV10 converged them, and any other method is a single point on those. This sort of step missed our check against measurements. Against 3 measured activation energies of hydrides' and HCl's sticking on Si(001) and Ge(001), with zero-point terms added and the lowest of our mechanisms for each, r²SCAN+rVV10 was off by 0.33 eV on average (98% of their mean size), and too low in each. On the same structures the error was 0.26 eV (77%) in HSE06-D3(BJ), 0.21 eV (62%) in rev-vdW-DF2, 0.19 eV (57%) in RPBE. An apparent activation energy of sticking is only a rough measure of the saddle's energy from the gas. RPBE has no dispersion term, so can put a state that dispersion binds, as it does a large adsorbed molecule, far too high. The methods' agreement is therefore also counted without it."], "members": [{"member": "Al(CH₃)₃(g) → Al(CH₃)₂* + CH₃*", "note": "In its lowest product a fragment is also bonded to a further atom of the surface, and other members may have missed such a form.", "r²SCAN+rVV10": -0.7, "HSE06-D3(BJ)": -0.87, "rev-vdW-DF2": -0.45, "RPBE": 0.29, "ωB97M-V": -0.79}, {"member": "As(CH₃)₃(g) → As(CH₃)₂* + CH₃*", "note": "Its own record lists a doubt.", "r²SCAN+rVV10": 1.37, "HSE06-D3(BJ)": 1.4, "rev-vdW-DF2": 1.35, "RPBE": 2.17}, {"member": "AsH₂C(CH₃)₃(g) → AsHC(CH₃)₃* + H*", "r²SCAN+rVV10": 0.29, "HSE06-D3(BJ)": 0.14, "rev-vdW-DF2": 0.41, "RPBE": 1.05, "ωB97M-V": 0.6}, {"member": "AsH₂C(CH₃)₃(g) → AsH₂* + C(CH₃)₃*", "note": "No path was found."}, {"member": "AsH₃(g) → AsH₂* + H*", "r²SCAN+rVV10": 0.6, "HSE06-D3(BJ)": 0.49, "rev-vdW-DF2": 0.7, "RPBE": 1.13, "ωB97M-V": 0.9}, {"member": "Bi(CH₃)₃(g) → Bi(CH₃)₂* + CH₃*", "note": "Its own record lists a doubt.", "r²SCAN+rVV10": 0.54, "HSE06-D3(BJ)": 0.38, "rev-vdW-DF2": 0.65, "RPBE": 1.37}, {"member": "CBr₄(g) → CBr₃* + Br*", "note": "Its own record lists a doubt. Its barrier is out of a deeper well, in which a bond has already changed. Its reaction energy is for the product in which CBr₃ goes to the As atom and Br to the In atom, and its other values are for a path on which CBr₃ goes to the In atom and Br to the As atom. The program warned of one of its states in HSE06-D3(BJ).", "r²SCAN+rVV10": -0.29, "HSE06-D3(BJ)": -0.15, "rev-vdW-DF2": -0.22, "RPBE": 0.71}, {"member": "CCl₄(g) → CCl₃* + Cl*", "note": "Its own record lists a doubt. Its barrier is out of a deeper well, in which a bond has already changed. Its reaction energy is for the product in which CCl₃ goes to the As atom and Cl to the In atom, and its other values are for a path on which CCl₃ goes to the In atom and Cl to the As atom.", "r²SCAN+rVV10": 0.05, "HSE06-D3(BJ)": 0.25, "rev-vdW-DF2": 0.1, "RPBE": 0.94}, {"member": "Ga(CH₃)₃(g) → Ga(CH₃)₂* + CH₃*", "r²SCAN+rVV10": -0.65, "HSE06-D3(BJ)": -0.76, "rev-vdW-DF2": -0.38, "RPBE": 0.47, "ωB97M-V": -0.66}, {"member": "Ga(C₂H₅)₃(g) → Ga(C₂H₅)₂* + C₂H₅*", "note": "Its own record lists a doubt.", "r²SCAN+rVV10": -0.87, "HSE06-D3(BJ)": -1.02, "rev-vdW-DF2": -0.58, "RPBE": 0.66, "ωB97M-V": -0.88}, {"member": "GaCl₃(g) → GaCl₂* + Cl*", "r²SCAN+rVV10": -1.44, "HSE06-D3(BJ)": -1.67, "rev-vdW-DF2": -1.27, "RPBE": -0.46, "ωB97M-V": -1.51}, {"member": "GeH₄(g) → GeH₃* + H*", "r²SCAN+rVV10": 0.94, "HSE06-D3(BJ)": 0.86, "rev-vdW-DF2": 0.94, "RPBE": 1.39, "ωB97M-V": 1.22}, {"member": "H₂O(g) → OH* + H*", "r²SCAN+rVV10": 0.71, "HSE06-D3(BJ)": 0.88, "rev-vdW-DF2": 0.76, "RPBE": 1.08, "ωB97M-V": 0.91}, {"member": "H₂S(g) → SH* + H*", "r²SCAN+rVV10": 0.18, "HSE06-D3(BJ)": 0.18, "rev-vdW-DF2": 0.29, "RPBE": 0.7, "ωB97M-V": 0.47}, {"member": "H₂Se(g) → SeH* + H*", "r²SCAN+rVV10": -0.07, "HSE06-D3(BJ)": -0.12, "rev-vdW-DF2": 0.03, "RPBE": 0.45, "ωB97M-V": 0.24}, {"member": "In(CH₃)₃(g) → In(CH₃)₂* + CH₃*", "note": "A path with no barrier was found."}, {"member": "NH₂N(CH₃)₂(g) → NH₂* + N(CH₃)₂*", "note": "Its value was withheld."}, {"member": "NH₃(g) → NH₂* + H*", "r²SCAN+rVV10": 0.98, "HSE06-D3(BJ)": 1.07, "rev-vdW-DF2": 1.03, "RPBE": 1.41, "ωB97M-V": 1.12}, {"member": "PH₂C(CH₃)₃(g) → PHC(CH₃)₃* + H*", "r²SCAN+rVV10": 0.39, "HSE06-D3(BJ)": 0.26, "rev-vdW-DF2": 0.52, "RPBE": 1.19, "ωB97M-V": 0.67}, {"member": "PH₃(g) → PH₂* + H*", "r²SCAN+rVV10": 0.68, "HSE06-D3(BJ)": 0.62, "rev-vdW-DF2": 0.79, "RPBE": 1.21, "ωB97M-V": 1.0}, {"member": "Sb(CH₃)₃(g) → Sb(CH₃)₂* + CH₃*", "note": "Its own record lists a doubt.", "r²SCAN+rVV10": 0.94, "HSE06-D3(BJ)": 0.79, "rev-vdW-DF2": 1.01, "RPBE": 1.75}, {"member": "SbH₃(g) → SbH₂* + H*", "r²SCAN+rVV10": 0.42, "HSE06-D3(BJ)": 0.28, "rev-vdW-DF2": 0.46, "RPBE": 0.95, "ωB97M-V": 0.72}, {"member": "SiH₄(g) → SiH₃* + H*", "r²SCAN+rVV10": 0.91, "HSE06-D3(BJ)": 0.82, "rev-vdW-DF2": 1.03, "RPBE": 1.51, "ωB97M-V": 1.12}, {"member": "Si₂H₆(g) → SiH₃* + SiH₃*", "r²SCAN+rVV10": 0.89, "HSE06-D3(BJ)": 0.65, "rev-vdW-DF2": 0.95, "RPBE": 1.58, "ωB97M-V": 0.96}, {"member": "Te(C₂H₅)₂(g) → TeC₂H₅* + C₂H₅*", "r²SCAN+rVV10": 0.47, "HSE06-D3(BJ)": 0.38, "rev-vdW-DF2": 0.48, "RPBE": 1.36, "ωB97M-V": 0.91}, {"member": "Zn(CH₃)₂(g) → ZnCH₃* + CH₃*", "r²SCAN+rVV10": -0.41, "HSE06-D3(BJ)": -0.48, "rev-vdW-DF2": -0.16, "RPBE": 0.48, "ωB97M-V": -0.36}, {"member": "Zn(C₂H₅)₂(g) → ZnC₂H₅* + C₂H₅*", "r²SCAN+rVV10": -0.65, "HSE06-D3(BJ)": -0.77, "rev-vdW-DF2": -0.28, "RPBE": 0.69, "ωB97M-V": -0.63}], "agreement": {"margin": 0.03, "all methods but RPBE": {"on_each_member's_sign": {"agree": 23, "disagree": 1}, "on_each_pair's_order": {"agree": 247, "disagree": 14, "too_close_to_tell": 15}}, "all methods": {"on_each_member's_sign": {"agree": 17, "disagree": 7}, "on_each_pair's_order": {"agree": 222, "disagree": 36, "too_close_to_tell": 18}}, "HSE06-D3(BJ) against r²SCAN+rVV10": {"on_each_member's_sign": {"agree": 24, "disagree": 0}, "on_each_pair's_order": {"agree": 257, "disagree": 6, "too_close_to_tell": 13}, "mean_difference": -0.0696, "mean_absolute_difference_as_percent_of_the_mean_size": 19.0, "mean_absolute_difference_in_changes_between_members_as_percent_of_their_mean_size": 15.9}, "rev-vdW-DF2 against r²SCAN+rVV10": {"on_each_member's_sign": {"agree": 23, "disagree": 0, "too_close_to_tell": 1}, "on_each_pair's_order": {"agree": 263, "disagree": 2, "too_close_to_tell": 11}, "mean_difference": 0.12, "mean_absolute_difference_as_percent_of_the_mean_size": 18.9, "mean_absolute_difference_in_changes_between_members_as_percent_of_their_mean_size": 13.3}, "ωB97M-V against r²SCAN+rVV10": {"on_each_member's_sign": {"agree": 18, "disagree": 1}, "on_each_pair's_order": {"agree": 160, "disagree": 2, "too_close_to_tell": 9}, "mean_difference": 0.176, "mean_absolute_difference_as_percent_of_the_mean_size": 30.2, "mean_absolute_difference_in_changes_between_members_as_percent_of_their_mean_size": 21.9}, "RPBE against r²SCAN+rVV10": {"on_each_member's_sign": {"agree": 17, "disagree": 7}, "on_each_pair's_order": {"agree": 233, "disagree": 22, "too_close_to_tell": 21}, "mean_difference": 0.783, "mean_absolute_difference_as_percent_of_the_mean_size": 121.8, "mean_absolute_difference_in_changes_between_members_as_percent_of_their_mean_size": 39.7}}}, {"quantity": "the adsorption energy, in eV", "methods_and_checks": ["Plane-wave PAW DFT on slabs in the DFT code, with no zero-point terms. A learned potential proposed the structures, r²SCAN+rVV10 converged them, and any other method is a single point on those. This sort of step missed our check against measurements. Against 3 measured activation energies of hydrides' and HCl's sticking on Si(001) and Ge(001), with zero-point terms added and the lowest of our mechanisms for each, r²SCAN+rVV10 was off by 0.33 eV on average (98% of their mean size), and too low in each. On the same structures the error was 0.26 eV (77%) in HSE06-D3(BJ), 0.21 eV (62%) in rev-vdW-DF2, 0.19 eV (57%) in RPBE. An apparent activation energy of sticking is only a rough measure of the saddle's energy from the gas. RPBE has no dispersion term, so can put a state that dispersion binds, as it does a large adsorbed molecule, far too high. The methods' agreement is therefore also counted without it."], "members": [{"member": "Al(CH₃)₃(g) → Al(CH₃)₂* + CH₃*", "note": "In its lowest product a fragment is also bonded to a further atom of the surface, and other members may have missed such a form.", "r²SCAN+rVV10": -1.25, "HSE06-D3(BJ)": -1.4, "rev-vdW-DF2": -0.99, "RPBE": -0.07, "ωB97M-V": -1.21}, {"member": "As(CH₃)₃(g) → As(CH₃)₂* + CH₃*", "note": "Its own record lists a doubt.", "r²SCAN+rVV10": -1.09, "HSE06-D3(BJ)": -1.3, "rev-vdW-DF2": -0.87, "RPBE": -0.17}, {"member": "AsH₂C(CH₃)₃(g) → AsHC(CH₃)₃* + H*", "r²SCAN+rVV10": -0.94, "HSE06-D3(BJ)": -1.18, "rev-vdW-DF2": -0.76, "RPBE": -0.05, "ωB97M-V": -1.0}, {"member": "AsH₂C(CH₃)₃(g) → AsH₂* + C(CH₃)₃*", "r²SCAN+rVV10": -0.94, "HSE06-D3(BJ)": -1.17, "rev-vdW-DF2": -0.76, "RPBE": -0.06, "ωB97M-V": -0.99}, {"member": "AsH₃(g) → AsH₂* + H*", "r²SCAN+rVV10": -0.59, "HSE06-D3(BJ)": -0.75, "rev-vdW-DF2": -0.45, "RPBE": -0.03, "ωB97M-V": -0.62}, {"member": "Bi(CH₃)₃(g) → Bi(CH₃)₂* + CH₃*", "note": "Its own record lists a doubt.", "r²SCAN+rVV10": -0.84, "HSE06-D3(BJ)": -1.1, "rev-vdW-DF2": -0.68, "RPBE": 0.05}, {"member": "CBr₄(g) → CBr₃* + Br*", "note": "Its own record lists a doubt. Its barrier is out of a deeper well, in which a bond has already changed. Its reaction energy is for the product in which CBr₃ goes to the As atom and Br to the In atom, and its other values are for a path on which CBr₃ goes to the In atom and Br to the As atom.", "r²SCAN+rVV10": -0.69, "HSE06-D3(BJ)": -0.83, "rev-vdW-DF2": -0.61, "RPBE": 0.11}, {"member": "CCl₄(g) → CCl₃* + Cl*", "note": "Its own record lists a doubt. Its barrier is out of a deeper well, in which a bond has already changed. Its reaction energy is for the product in which CCl₃ goes to the As atom and Cl to the In atom, and its other values are for a path on which CCl₃ goes to the In atom and Cl to the As atom.", "r²SCAN+rVV10": -0.47, "HSE06-D3(BJ)": -0.58, "rev-vdW-DF2": -0.39, "RPBE": 0.26}, {"member": "Ga(CH₃)₃(g) → Ga(CH₃)₂* + CH₃*", "r²SCAN+rVV10": -1.06, "HSE06-D3(BJ)": -1.19, "rev-vdW-DF2": -0.81, "RPBE": 0.13, "ωB97M-V": -1.01}, {"member": "Ga(C₂H₅)₃(g) → Ga(C₂H₅)₂* + C₂H₅*", "note": "Its own record lists a doubt.", "r²SCAN+rVV10": -1.36, "HSE06-D3(BJ)": -1.54, "rev-vdW-DF2": -1.09, "RPBE": 0.16, "ωB97M-V": -1.36}, {"member": "GaCl₃(g) → GaCl₂* + Cl*", "r²SCAN+rVV10": -2.31, "HSE06-D3(BJ)": -2.5, "rev-vdW-DF2": -2.03, "RPBE": -1.1, "ωB97M-V": -2.31}, {"member": "GeH₄(g) → GeH₃* + H*", "r²SCAN+rVV10": -0.34, "HSE06-D3(BJ)": -0.44, "rev-vdW-DF2": -0.27, "RPBE": 0.11, "ωB97M-V": -0.37}, {"member": "H₂O(g) → OH* + H*", "r²SCAN+rVV10": -0.88, "HSE06-D3(BJ)": -0.82, "rev-vdW-DF2": -0.73, "RPBE": -0.4, "ωB97M-V": -0.84}, {"member": "H₂S(g) → SH* + H*", "r²SCAN+rVV10": -0.79, "HSE06-D3(BJ)": -0.88, "rev-vdW-DF2": -0.69, "RPBE": -0.25, "ωB97M-V": -0.72}, {"member": "H₂Se(g) → SeH* + H*", "r²SCAN+rVV10": -0.84, "HSE06-D3(BJ)": -0.96, "rev-vdW-DF2": -0.74, "RPBE": -0.26, "ωB97M-V": -0.72}, {"member": "In(CH₃)₃(g) → In(CH₃)₂* + CH₃*", "r²SCAN+rVV10": -1.26, "HSE06-D3(BJ)": -1.39, "rev-vdW-DF2": -0.96, "RPBE": 0.01, "ωB97M-V": -1.21}, {"member": "NH₂N(CH₃)₂(g) → NH₂* + N(CH₃)₂*", "note": "Its own record lists a doubt.", "r²SCAN+rVV10": -1.31, "HSE06-D3(BJ)": -1.33, "rev-vdW-DF2": -1.1, "RPBE": -0.45}, {"member": "NH₃(g) → NH₂* + H*", "r²SCAN+rVV10": -1.16, "HSE06-D3(BJ)": -1.16, "rev-vdW-DF2": -0.99, "RPBE": -0.62, "ωB97M-V": -1.15}, {"member": "PH₂C(CH₃)₃(g) → PHC(CH₃)₃* + H*", "r²SCAN+rVV10": -1.1, "HSE06-D3(BJ)": -1.3, "rev-vdW-DF2": -0.91, "RPBE": -0.19, "ωB97M-V": -1.13}, {"member": "PH₃(g) → PH₂* + H*", "r²SCAN+rVV10": -0.7, "HSE06-D3(BJ)": -0.82, "rev-vdW-DF2": -0.57, "RPBE": -0.15, "ωB97M-V": -0.69}, {"member": "Sb(CH₃)₃(g) → Sb(CH₃)₂* + CH₃*", "note": "Its own record lists a doubt.", "r²SCAN+rVV10": -1.03, "HSE06-D3(BJ)": -1.29, "rev-vdW-DF2": -0.83, "RPBE": -0.13}, {"member": "SbH₃(g) → SbH₂* + H*", "r²SCAN+rVV10": -0.6, "HSE06-D3(BJ)": -0.81, "rev-vdW-DF2": -0.47, "RPBE": -0.03, "ωB97M-V": -0.65}, {"member": "SiH₄(g) → SiH₃* + H*", "r²SCAN+rVV10": -0.32, "HSE06-D3(BJ)": -0.43, "rev-vdW-DF2": -0.27, "RPBE": 0.15, "ωB97M-V": -0.38}, {"member": "Si₂H₆(g) → SiH₃* + SiH₃*", "r²SCAN+rVV10": -0.58, "HSE06-D3(BJ)": -0.77, "rev-vdW-DF2": -0.48, "RPBE": 0.23, "ωB97M-V": -0.65}, {"member": "Te(C₂H₅)₂(g) → TeC₂H₅* + C₂H₅*", "r²SCAN+rVV10": -1.37, "HSE06-D3(BJ)": -1.62, "rev-vdW-DF2": -1.2, "RPBE": -0.21, "ωB97M-V": -1.38}, {"member": "Zn(CH₃)₂(g) → ZnCH₃* + CH₃*", "r²SCAN+rVV10": -0.84, "HSE06-D3(BJ)": -0.93, "rev-vdW-DF2": -0.54, "RPBE": 0.35, "ωB97M-V": -0.86}, {"member": "Zn(C₂H₅)₂(g) → ZnC₂H₅* + C₂H₅*", "r²SCAN+rVV10": -1.01, "HSE06-D3(BJ)": -1.13, "rev-vdW-DF2": -0.68, "RPBE": 0.42, "ωB97M-V": -1.02}], "agreement": {"margin": 0.03, "all methods but RPBE": {"on_each_member's_sign": {"agree": 27, "disagree": 0}, "on_each_pair's_order": {"agree": 291, "disagree": 17, "too_close_to_tell": 43}}, "all methods": {"on_each_member's_sign": {"agree": 14, "disagree": 10, "too_close_to_tell": 3}, "on_each_pair's_order": {"agree": 191, "disagree": 116, "too_close_to_tell": 44}}, "HSE06-D3(BJ) against r²SCAN+rVV10": {"on_each_member's_sign": {"agree": 27, "disagree": 0}, "on_each_pair's_order": {"agree": 309, "disagree": 11, "too_close_to_tell": 31}, "mean_difference": -0.146, "mean_absolute_difference_as_percent_of_the_mean_size": 15.9, "mean_absolute_difference_in_changes_between_members_as_percent_of_their_mean_size": 20.6}, "rev-vdW-DF2 against r²SCAN+rVV10": {"on_each_member's_sign": {"agree": 27, "disagree": 0}, "on_each_pair's_order": {"agree": 318, "disagree": 6, "too_close_to_tell": 27}, "mean_difference": 0.178, "mean_absolute_difference_as_percent_of_the_mean_size": 18.7, "mean_absolute_difference_in_changes_between_members_as_percent_of_their_mean_size": 21.2}, "ωB97M-V against r²SCAN+rVV10": {"on_each_member's_sign": {"agree": 21, "disagree": 0}, "on_each_pair's_order": {"agree": 192, "disagree": 0, "too_close_to_tell": 18}, "mean_difference": -0.00143, "mean_absolute_difference_as_percent_of_the_mean_size": 4.0, "mean_absolute_difference_in_changes_between_members_as_percent_of_their_mean_size": 12.1}, "RPBE against r²SCAN+rVV10": {"on_each_member's_sign": {"agree": 14, "disagree": 10, "too_close_to_tell": 3}, "on_each_pair's_order": {"agree": 215, "disagree": 104, "too_close_to_tell": 32}, "mean_difference": 0.87, "mean_absolute_difference_as_percent_of_the_mean_size": 91.5, "mean_absolute_difference_in_changes_between_members_as_percent_of_their_mean_size": 82.8}}}, {"quantity": "the reaction energy, in eV", "methods_and_checks": ["Plane-wave PAW DFT on slabs in the DFT code, with no zero-point terms. A learned potential proposed the structures, r²SCAN+rVV10 converged them, and any other method is a single point on those. This sort of step missed our check against measurements. Against 3 measured activation energies of hydrides' and HCl's sticking on Si(001) and Ge(001), with zero-point terms added and the lowest of our mechanisms for each, r²SCAN+rVV10 was off by 0.33 eV on average (98% of their mean size), and too low in each. On the same structures the error was 0.26 eV (77%) in HSE06-D3(BJ), 0.21 eV (62%) in rev-vdW-DF2, 0.19 eV (57%) in RPBE. An apparent activation energy of sticking is only a rough measure of the saddle's energy from the gas. RPBE has no dispersion term, so can put a state that dispersion binds, as it does a large adsorbed molecule, far too high. The methods' agreement is therefore also counted without it."], "members": [{"member": "Al(CH₃)₃(g) → Al(CH₃)₂* + CH₃*", "note": "In ωB97M-V another of its products lies lower. In its lowest product a fragment is also bonded to a further atom of the surface, and other members may have missed such a form.", "r²SCAN+rVV10": -1.12, "HSE06-D3(BJ)": -1.31, "rev-vdW-DF2": -0.85, "RPBE": -0.08, "ωB97M-V": -1.09}, {"member": "As(CH₃)₃(g) → As(CH₃)₂* + CH₃*", "note": "Its own record lists a doubt.", "r²SCAN+rVV10": -0.82, "HSE06-D3(BJ)": -1.09, "rev-vdW-DF2": -0.67, "RPBE": 0.14}, {"member": "AsH₂C(CH₃)₃(g) → AsHC(CH₃)₃* + H*", "r²SCAN+rVV10": -0.79, "HSE06-D3(BJ)": -1.02, "rev-vdW-DF2": -0.66, "RPBE": 0.06, "ωB97M-V": -0.87}, {"member": "AsH₂C(CH₃)₃(g) → AsH₂* + C(CH₃)₃*", "r²SCAN+rVV10": -1.02, "HSE06-D3(BJ)": -1.31, "rev-vdW-DF2": -0.85, "RPBE": 0.19, "ωB97M-V": -1.14}, {"member": "AsH₃(g) → AsH₂* + H*", "r²SCAN+rVV10": -0.69, "HSE06-D3(BJ)": -0.87, "rev-vdW-DF2": -0.56, "RPBE": -0.14, "ωB97M-V": -0.72}, {"member": "Bi(CH₃)₃(g) → Bi(CH₃)₂* + CH₃*", "note": "Its own record lists a doubt.", "r²SCAN+rVV10": -1.28, "HSE06-D3(BJ)": -1.61, "rev-vdW-DF2": -1.08, "RPBE": -0.2}, {"member": "CBr₄(g) → CBr₃* + Br*", "note": "Its own record lists a doubt. Its barrier is out of a deeper well, in which a bond has already changed. Its reaction energy is for the product in which CBr₃ goes to the As atom and Br to the In atom, and its other values are for a path on which CBr₃ goes to the In atom and Br to the As atom.", "r²SCAN+rVV10": -2.39, "HSE06-D3(BJ)": -2.68, "rev-vdW-DF2": -2.13, "RPBE": -0.98}, {"member": "CCl₄(g) → CCl₃* + Cl*", "note": "Its own record lists a doubt. Its barrier is out of a deeper well, in which a bond has already changed. Its reaction energy is for the product in which CCl₃ goes to the As atom and Cl to the In atom, and its other values are for a path on which CCl₃ goes to the In atom and Cl to the As atom.", "r²SCAN+rVV10": -2.07, "HSE06-D3(BJ)": -2.24, "rev-vdW-DF2": -1.84, "RPBE": -0.87}, {"member": "Ga(CH₃)₃(g) → Ga(CH₃)₂* + CH₃*", "r²SCAN+rVV10": -1.14, "HSE06-D3(BJ)": -1.36, "rev-vdW-DF2": -0.9, "RPBE": 0.08, "ωB97M-V": -1.24}, {"member": "Ga(C₂H₅)₃(g) → Ga(C₂H₅)₂* + C₂H₅*", "note": "Its own record lists a doubt.", "r²SCAN+rVV10": -1.38, "HSE06-D3(BJ)": -1.64, "rev-vdW-DF2": -1.12, "RPBE": 0.12, "ωB97M-V": -1.48}, {"member": "GaCl₃(g) → GaCl₂* + Cl*", "r²SCAN+rVV10": -1.77, "HSE06-D3(BJ)": -2.0, "rev-vdW-DF2": -1.58, "RPBE": -0.55, "ωB97M-V": -1.85}, {"member": "GeH₄(g) → GeH₃* + H*", "r²SCAN+rVV10": -0.5, "HSE06-D3(BJ)": -0.67, "rev-vdW-DF2": -0.39, "RPBE": 0.01, "ωB97M-V": -0.57}, {"member": "H₂O(g) → OH* + H*", "r²SCAN+rVV10": -0.15, "HSE06-D3(BJ)": -0.05, "rev-vdW-DF2": -0.02, "RPBE": 0.27, "ωB97M-V": -0.13}, {"member": "H₂S(g) → SH* + H*", "r²SCAN+rVV10": -0.83, "HSE06-D3(BJ)": -0.92, "rev-vdW-DF2": -0.68, "RPBE": -0.29, "ωB97M-V": -0.85}, {"member": "H₂Se(g) → SeH* + H*", "r²SCAN+rVV10": -1.07, "HSE06-D3(BJ)": -1.21, "rev-vdW-DF2": -0.92, "RPBE": -0.5, "ωB97M-V": -1.09}, {"member": "In(CH₃)₃(g) → In(CH₃)₂* + CH₃*", "r²SCAN+rVV10": -1.51, "HSE06-D3(BJ)": -1.72, "rev-vdW-DF2": -1.21, "RPBE": -0.17, "ωB97M-V": -1.58}, {"member": "NH₂N(CH₃)₂(g) → NH₂* + N(CH₃)₂*", "note": "Its own record lists a doubt.", "r²SCAN+rVV10": -1.13, "HSE06-D3(BJ)": -1.16, "rev-vdW-DF2": -0.94, "RPBE": -0.19}, {"member": "NH₃(g) → NH₂* + H*", "r²SCAN+rVV10": 0.18, "HSE06-D3(BJ)": 0.21, "rev-vdW-DF2": 0.3, "RPBE": 0.62, "ωB97M-V": 0.16}, {"member": "PH₂C(CH₃)₃(g) → PHC(CH₃)₃* + H*", "r²SCAN+rVV10": -0.54, "HSE06-D3(BJ)": -0.75, "rev-vdW-DF2": -0.41, "RPBE": 0.3, "ωB97M-V": -0.61}, {"member": "PH₃(g) → PH₂* + H*", "r²SCAN+rVV10": -0.47, "HSE06-D3(BJ)": -0.61, "rev-vdW-DF2": -0.34, "RPBE": 0.05, "ωB97M-V": -0.49}, {"member": "Sb(CH₃)₃(g) → Sb(CH₃)₂* + CH₃*", "note": "Its own record lists a doubt.", "r²SCAN+rVV10": -1.12, "HSE06-D3(BJ)": -1.44, "rev-vdW-DF2": -0.94, "RPBE": -0.08}, {"member": "SbH₃(g) → SbH₂* + H*", "r²SCAN+rVV10": -0.93, "HSE06-D3(BJ)": -1.16, "rev-vdW-DF2": -0.79, "RPBE": -0.33, "ωB97M-V": -0.99}, {"member": "SiH₄(g) → SiH₃* + H*", "r²SCAN+rVV10": -0.45, "HSE06-D3(BJ)": -0.61, "rev-vdW-DF2": -0.3, "RPBE": 0.17, "ωB97M-V": -0.52}, {"member": "Si₂H₆(g) → SiH₃* + SiH₃*", "r²SCAN+rVV10": -0.92, "HSE06-D3(BJ)": -1.19, "rev-vdW-DF2": -0.78, "RPBE": -0.07, "ωB97M-V": -1.06}, {"member": "Te(C₂H₅)₂(g) → TeC₂H₅* + C₂H₅*", "r²SCAN+rVV10": -1.53, "HSE06-D3(BJ)": -1.85, "rev-vdW-DF2": -1.33, "RPBE": -0.31, "ωB97M-V": -1.62}, {"member": "Zn(CH₃)₂(g) → ZnCH₃* + CH₃*", "r²SCAN+rVV10": -1.1, "HSE06-D3(BJ)": -1.28, "rev-vdW-DF2": -0.83, "RPBE": -0.14, "ωB97M-V": -1.17}, {"member": "Zn(C₂H₅)₂(g) → ZnC₂H₅* + C₂H₅*", "r²SCAN+rVV10": -1.33, "HSE06-D3(BJ)": -1.53, "rev-vdW-DF2": -1.04, "RPBE": -0.13, "ωB97M-V": -1.4}], "agreement": {"margin": 0.03, "all methods but RPBE": {"on_each_member's_sign": {"agree": 26, "disagree": 0, "too_close_to_tell": 1}, "on_each_pair's_order": {"agree": 319, "disagree": 11, "too_close_to_tell": 21}}, "all methods": {"on_each_member's_sign": {"agree": 17, "disagree": 9, "too_close_to_tell": 1}, "on_each_pair's_order": {"agree": 244, "disagree": 79, "too_close_to_tell": 28}}, "HSE06-D3(BJ) against r²SCAN+rVV10": {"on_each_member's_sign": {"agree": 27, "disagree": 0}, "on_each_pair's_order": {"agree": 324, "disagree": 5, "too_close_to_tell": 22}, "mean_difference": -0.193, "mean_absolute_difference_as_percent_of_the_mean_size": 19.3, "mean_absolute_difference_in_changes_between_members_as_percent_of_their_mean_size": 17.9}, "rev-vdW-DF2 against r²SCAN+rVV10": {"on_each_member's_sign": {"agree": 26, "disagree": 0, "too_close_to_tell": 1}, "on_each_pair's_order": {"agree": 326, "disagree": 2, "too_close_to_tell": 23}, "mean_difference": 0.186, "mean_absolute_difference_as_percent_of_the_mean_size": 17.7, "mean_absolute_difference_in_changes_between_members_as_percent_of_their_mean_size": 10.8}, "ωB97M-V against r²SCAN+rVV10": {"on_each_member's_sign": {"agree": 21, "disagree": 0}, "on_each_pair's_order": {"agree": 196, "disagree": 2, "too_close_to_tell": 12}, "mean_difference": -0.0595, "mean_absolute_difference_as_percent_of_the_mean_size": 7.0, "mean_absolute_difference_in_changes_between_members_as_percent_of_their_mean_size": 8.8}, "RPBE against r²SCAN+rVV10": {"on_each_member's_sign": {"agree": 17, "disagree": 9, "too_close_to_tell": 1}, "on_each_pair's_order": {"agree": 251, "disagree": 65, "too_close_to_tell": 35}, "mean_difference": 0.92, "mean_absolute_difference_as_percent_of_the_mean_size": 88.0, "mean_absolute_difference_in_changes_between_members_as_percent_of_their_mean_size": 60.9}}}]}